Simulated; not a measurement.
{"formula": "Y8GaP3Se4", "space_group": "R-3m", "property": "optical response and colour of a metal", "method": {"name": "r²SCAN", "program": "dft", "known_error": "In our tests on 21 metals, its reflectance near 633 nm missed the measured one by 4 percentage points in the median, but by 19 to 28 in copper, TiN and AuAl₂, and in an earlier test by 38 in VN."}, "notes": ["The spectrum is that of independent particles, without local fields or spin–orbit coupling. The free electrons' damping isn't calculated, but taken as 0.1 eV. The transitions between bands are smeared by 0.1 eV, and their lifetimes, which would smooth peaks and dips, are left out.", "A reflectance is a flat surface's at normal incidence, and the colour is that of its mirror reflection in daylight. They and ε are means over polarisations. The film is free-standing and has that mean ε, and the sunlight is AM1.5G. The sphere is far smaller than the wavelength, and a value for a range is a mean over photon energy. The dip is the lowest clear local minimum from 390 to 750 nm, and its place is only rough.", "The lowest plasmon is taken as the first energy at which ε₁ rises through zero with an ε₂ under 2, or under 5 if that zero is sharp. The strongest peak of energy loss can lie far higher. Over 8 eV ε₁ often grazes zero, so the plasmon can be many eV wide, and another zero could have counted. Its energy hasn't been tested against measurement."], "structure": {"cell": {"a": 8.112, "c": 20.138}, "sites": [["Y", "6c", 0, 0, 0.2572], ["Y", "18h", 0.1667, 0.8333, 0.589], ["Ga", "3a", 0, 0, 0], ["P", "9e", 0.5, 0, 0], ["Se", "3b", 0, 0, 0.5], ["Se", "9d", 0.5, 0, 0.5]], "relaxed_in": "r²SCAN", "starting_structure": "a calculated one from the Alexandria database"}, "values": {"unscreened_plasma_energy_of_free_electrons_eV": 3.37, "least_unscreened_plasma_energy_over_polarisations_eV": 3.17, "polarisation_of_plasmon_and_onset": "none, as they are those of the mean ε", "lowest_plasmon_eV": 16.5, "interband_onset_eV": null, "reflectance_percent": {"450 nm": 30, "550 nm": 22, "633 nm": 24, "650 nm": 25}, "permittivity_at_633_nm": {"ε1": 2.6, "ε2": 4.9}, "dip_in_reflectance": {"wavelength_nm": 560, "reflectance_percent": 22}, "interband_ε2": {"0.5 eV": 12, "0.75 eV": 13, "1 eV": 13, "1.25 eV": 9.8, "1.5 eV": 7.5, "2 eV": 4.6, "3 eV": 7.7, "5 eV": 7.1}, "colour_CIELAB": {"L*": 55, "a*": 6, "b*": -10, "C*": 12}, "sunlight_absorbed_by_an_opaque_piece_percent": 63, "daylight_through_a_10_nm_film_percent": 63, "width_of_hyperbolic_range_eV": 0.0, "absorption_of_a_small_sphere_in_water_um2_per_um3": {"400 to 700 nm": 14, "700 to 1350 nm": 13}, "mean_interband_ε2_from_800_to_2500_nm": 11}, "ground_state": {"method": "r²SCAN", "program": "dft", "energy_above_hull_meV_per_atom": 18, "magnetic_order": "none"}, "notes_on_the_results": {"notes": ["The free electrons' plasma energy is 3.37 eV (3.5 across c and 3.2 along c). The mean ε₁ first rises through zero at 1.43 eV, but with an ε₂ of 8.2 that is too damped to count as a plasmon. The lowest zero that is sharp, or has little loss, is the plasmon at 16.50 eV.", "Up to 8 eV, the mean ε₂ of the transitions between bands has local peaks of 14 at 0.9 eV, 7.7 at 3.0 eV and 8.0 at 5.8 eV. It is already over 1 at 0.3 eV, the lowest energy that is looked at, so no onset is given. A clear window, in which it stays under 1 just above the plasmon, is looked for only where the plasmon lies under 5 eV.", "Between 0.5 and 5 eV, a small sphere of it in water absorbs with its most prominent peak at 1.76 eV, where its cross-section for each volume is 20 μm² per μm³ and ε is 0.25 + 6.0i for the polarisation that absorbs most. By 5 eV that cross-section has risen further, to 39. The sphere's plasmon needs ε₁ near −3.5 and a small ε₂.", "From 6.42 eV to 7.10 eV, ε₁ is negative for one polarisation and positive for another, and that is the widest of several such stretches. But to count as hyperbolic it has to be larger in size than ε₂ in both, and no such range is 0.05 eV wide. Within that stretch it comes nearest at 6.89 eV, where ε is −0.74 + 7.3i across c and 0.79 + 7.7i along c."]}, "run_times": {"this_property": ["r²SCAN single point with independent-particle optics (16 atoms, 196 k-points, 239 bands, k·p interpolation between the k-points): 2.8 min on 4 vCPUs (AMD EPYC)."]}}